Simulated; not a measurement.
{"formula": "Mg4Cu3Au", "space_group": "P4/mmm", "property": "orbital make-up of the electronic states", "method": {"name": "r²SCAN, with Löwdin's projections of the states", "program": "our DFT code", "known_error": "In our tests on 61 crystals, our DFT code and VASP agreed within 0.05 eV on a centre and 1 point on a share nine times in ten, but another choice of orbitals often changes a share by 10 to 60% of itself, and typically moves a centre by 0.1 eV, or by 0.3 for an early metal's d and 0.7 for a metal's p."}, "notes": ["Our DFT code projects the states on free atoms' orbitals, made orthogonal by Löwdin's method, and our own script averages over energy, so counts and shares are approximate.", "A shell's centre is the mean energy of the middle 80% of its filled states, over all its element's atoms, and its marks are the means around their 10% and 90% points. Its count includes its share of the bonds, so a formally empty shell has one too.", "Energies are from the Fermi level, and states are counted down to −12 eV. A shell may have gaps between its marks, so its centre is a mean and needn't be a level. Weight in a distant band can pull a mark far out, and the centre too.", "Densities of states are of both spins, and are converged to about 5%, except beside narrow peaks and in dips. Those at the Fermi level are averaged over about 0.1 eV, so beside a steep edge they take in its tail.", "These states are calculated without spin–orbit coupling, which would split Au 5d."], "caution": "Some of these results are doubtful; see the notes after them.", "values": {"filled_shells": {"Cu 3d": {"electrons_per_atom": 9.9, "centre_eV": -3.12, "lower_mark_eV": -3.7, "upper_mark_eV": -2.6}, "Au 5d": {"electrons_per_atom": 9.8, "centre_eV": -5.37, "lower_mark_eV": -5.9, "upper_mark_eV": -4.1}}, "states_at_the_fermi_level_per_eV_per_atom": 0.28, "mean_states_per_eV_per_atom_in_ranges_from_the_fermi_level": {"−1.5 to 0 eV": 0.32, "−0.3 to 0 eV": 0.3, "0 to 0.3 eV": 0.27, "0 to 1.5 eV": 0.26}, "shares_at_the_fermi_level_percent": {"Cu 3d": 7, "Au 5d": 2, "the rest": 91}, "states_at_the_fermi_level_per_eV_per_atom_of_its_element": {"Cu 3d": 0.054, "Au 5d": 0.042}}, "structure": {"cell": {"a": 4.45, "c": 6.374}, "sites": [["Mg", "4i", 0, 0.5, 0.244], ["Cu", "1a", 0, 0, 0], ["Cu", "1b", 0, 0, 0.5], ["Cu", "1c", 0.5, 0.5, 0], ["Au", "1d", 0.5, 0.5, 0.5]], "relaxed_in": "r²SCAN", "starting_structure": "a calculated one from the Alexandria database"}, "ground_state": {"method": "r²SCAN", "program": "our DFT code", "energy_above_hull_meV_per_atom": 72, "magnetic_order": "none"}, "notes_on_the_results": {"notes": ["Within 1.5 eV of the Fermi level the density of states, per eV and atom and averaged over about 0.1 eV, is highest (0.34) at −0.90 eV. Within 1.5 eV of the Fermi level it is lowest (0.23) at the upper end of that range.", "The rest of the states lies in shells that aren't named, such as most elements' outer s, or in no orbital, as between the atoms. At the Fermi level it is so large that the named shells are a poor description. Most metals' empty p shells aren't projected on, so their neighbours' counts and shares take in part of that weight."]}, "run_times": {"this_property": ["Our DFT code, r²SCAN single point with density of states (8 atoms, 384 k-points, 2,475-point k-mesh for the density of states): 12 s on 16 vCPUs (AMD EPYC)."]}}